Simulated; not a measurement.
{"formula": "LiY5Se8", "space_group": "F-43m", "property": "band gap", "method": {"name": "HSE06, without phonons or spin–orbit coupling, but for the values that name the coupling", "program": "dft", "known_error": "In our tests on 150 semiconductors to which it gave 1 to 4 eV, HSE06 missed the measured gap by 0.3 eV on average, and was up to about 1 eV too narrow in ionic ones."}, "notes": ["The change that spin–orbit coupling makes to the gap is from HSE06 made self-consistent with it.", "In our tests on 16 gaps under 4 eV, HSE06 with the coupling was 0.2 eV narrower than measured on average, and it can be 1 eV narrower in an ionic crystal."], "structure": {"cell": {"a": 11.729}, "sites": [["Li", "4a", 0, 0, 0], ["Y", "4c", 0.25, 0.25, 0.25], ["Y", "16e", 0.63, 0.63, 0.63], ["Se", "16e", 0.3837, 0.3837, 0.3837], ["Se", "16e", 0.8704, 0.8704, 0.8704]], "relaxed_in": "r²SCAN+rVV10", "starting_structure": "a calculated one from the Alexandria database"}, "values": {"band_gap_eV": 2.78, "gap_type": "direct", "valence_top_at": "Γ", "conduction_bottom_at": "Γ", "least_direct_gap_eV": 2.78, "band_gap_with_spin_orbit_eV": 2.65, "least_direct_gap_with_spin_orbit_eV": 2.65}, "ground_state": {"method": "r²SCAN+rVV10", "program": "dft", "energy_above_hull_meV_per_atom": 66, "band_gap_eV": 2.29, "magnetic_order": "none"}, "run_times": {"this_property": ["HSE06 single point with band energies (14 atoms, 3×3×3 k-mesh, bands at 3 k-points): 48 s on 16 vCPUs (Intel Xeon).", "r²SCAN+SOC single point with band energies (14 atoms, 16 k-points, with a search for the band edges over many further k-points): 9 s on 16 vCPUs (Intel Xeon).", "HSE06+SOC single point (14 atoms, 3×3×3 k-mesh): 2.8 min on 32 vCPUs (Intel Xeon).", "r²SCAN single point, 2 runs (14 atoms): 17 s (3×3×3 k-mesh) and 22 s (5×5×5 k-mesh) on 4 vCPUs (Intel Xeon).", "r²SCAN single point with band energies, 2 runs (14 atoms, 3×3×3 k-mesh): 17 s (bands at 2 k-points) and 33 s (bands at 22 k-points) on 4 vCPUs (Intel Xeon).", "Together these used 1.9 vCPU-hours."]}}